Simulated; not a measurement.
{"formula": "BiAlO3", "space_group": "R3m", "property": "surface energy and band edges", "of": {"face": "(1 1 -2 0)", "termination": "O, with BiAlO at 1.30 Å beneath it as cut"}, "method": {"name": "r²SCAN on a slab, with HSE06 for the band edges that are marked so", "program": "dft", "known_error": "In our tests on ten faces, ionisation energies were on average 0.4 eV off in HSE06 and 0.8 in r²SCAN, and up to 1.1 and 1.7 too low (MgO), and seven faces' affinities 0.3 and 0.4 eV off on average, and up to 0.9 and 1.2; the surface energy is untested."}, "notes": ["The band edges are the crystal's own, and leave out the face's states in the gap.", "The cut parts a slightly buckled plane of atoms, and a face that ends in the whole plane can have very different values.", "The cut breaks 9.6 Al–O (1.86 Å) bonds per nm², besides 19.2 Bi–O (2.75 Å) contacts, for the two new faces together.", "The slab is bare and stoichiometric. A learned potential (PET-OMat) chose its cut and starting positions, from which r²SCAN relaxed it, with its middle held. A reconstruction may have been missed.", "The remaining notes are on the crystal's structure and ground state.", "A measured crystal that otherwise matches it is reported with a distortion to a lower symmetry, which the calculated one lacks.", "The measured crystal that matches it was made under high pressure, and may be only metastable at normal pressure.", "With spin–orbit coupling a gap in r²SCAN is usually too narrow, so it needn't be nearer the real one than the gap without."], "caution": "The crystal's structure or ground state is in some doubt; see the notes after the results.", "structure": {"cell": {"a": 5.375, "c": 6.728}, "sites": [["Bi", "3a", 0, 0, 0], ["Al", "3a", 0, 0, 0.4416], ["O", "9b", 0.161, 0.839, 0.2483]], "relaxed_in": "r²SCAN", "starting_structure": "a calculated one from the Open Quantum Materials Database", "slab": {"atoms": 40, "thickness_A": 21.5, "surface_cell": {"a": 3.83, "b": 5.45, "gamma": 88.8}}}, "values": {"surface_energy_J_per_m2": 1.3, "ionisation_energy_eV": 6.35, "electron_affinity_eV": 3.14, "ionisation_energy_hse06_eV": 7.03, "electron_affinity_hse06_eV": 2.99, "gap_at_face_eV": 3.04, "empty_surface_states_below_conduction_bottom_eV": 0.17, "tensile_surface_stress_averaged_over_directions_N_per_m": 0.0, "outer_atoms_move_out_from_slab_middle_A": {"O": -0.09}}, "ground_state": {"method": "r²SCAN", "program": "dft", "energy_above_hull_meV_per_atom": 57, "magnetic_order": "none"}, "notes_on_the_results": {"notes": ["The values leave out spin–orbit coupling, which takes the crystal's gap from 3.21 to 2.86 eV, and can move both band edges.", "The remaining notes are on the crystal's structure and ground state.", "The crystal's relaxation began in space group Cm with 5 atoms in the primitive cell, and ended within 0.03 Å of the higher symmetry of space group R3m.", "Another structure of this formula, one built by analogy with a form of BiGaO₃, in space group Pcca, lies 10 meV per atom below the crystal.", "Without spin–orbit coupling, a wide gap in r²SCAN of an oxide of Bi is typically within about 10% of the measured edge of absorption."]}, "run_times": {"this_property": ["The learned potential PET-OMat, first guess at the structure, which DFT may not use (5 atoms): 9 s on 4 vCPUs (AMD EPYC).", "The learned potential PET-OMat, screening and relaxations of candidate slabs, 5 runs (at most 128 atoms): from 78 s (1 face) to 7.6 min (12 faces) on 16 vCPUs (AMD EPYC), summing to 14 min.", "r²SCAN single point, 12 runs: from 18 s (30 atoms, 36 k-points, cell with vacuum) to 4.7 min (90 atoms, 66 k-points, cell with vacuum) on 16 vCPUs (AMD EPYC), summing to 19 min.", "r²SCAN single point, 8 runs: from 4 s (5 atoms, 216 k-points) to 22 s (30 atoms, 12 k-points, cell with vacuum) on 4 vCPUs (AMD EPYC), summing to 1.8 min.", "r²SCAN relaxation in a fixed cell, 2 runs (15 k-points, cell with vacuum, 8 steps): 17 s (30 atoms) and 23 s (40 atoms) on 16 vCPUs (AMD EPYC).", "r²SCAN single point with band energies (40 atoms, 24 k-points, bands at 46 k-points, cell with vacuum): 38 s on 16 vCPUs (AMD EPYC).", "r²SCAN single point with band energies, 2 runs (5 atoms, bands at 1 k-point): 4 s (108 k-points) and 5 s (147 k-points) on 4 vCPUs (AMD EPYC).", "HSE06 single point with band energies (5 atoms, 108 k-points, bands at 4 k-points): 7 s on 16 vCPUs (AMD EPYC).", "HSE06 single point (30 atoms, 12 k-points, cell with vacuum): 31 s on 16 vCPUs (AMD EPYC).", "Together these used 9.5 vCPU-hours.", "These runs were for 6 cuts of its faces together."]}}